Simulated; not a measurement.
{"formula": "InHf4N3", "space_group": "P6_3/mmc", "property": "band gap", "method": {"name": "HSE06, without phonons or spin–orbit coupling, but for the values that name the coupling", "program": "dft", "known_error": "In our tests HSE06 closed several narrow gaps, of up to 0.3 eV, and an optical one of 0.75 eV. A zero can also be false where the real crystal has a lower symmetry."}, "notes": ["The calculation keeps the crystal's symmetry, so it could miss a gap that needs orbitals or charges to order, or atoms to pair."], "values": {"band_gap_eV": 0.0, "band_gap_with_spin_orbit_eV": 0.0}, "structure": {"cell": {"a": 3.207, "c": 25.392}, "sites": [["In", "2c", "1/3", "2/3", 0.25], ["Hf", "4e", 0, 0, 0.153], ["Hf", "4f", "1/3", "2/3", 0.0534], ["N", "2a", 0, 0, 0], ["N", "4f", "1/3", "2/3", 0.6019]], "relaxed_in": "r²SCAN", "starting_structure": "a calculated one, made by putting other elements into a structure from the Materials Project or the Crystallography Open Database and relaxing it with the learned potential PET-OMat"}, "ground_state": {"method": "r²SCAN", "program": "dft", "energy_above_hull_meV_per_atom": 6, "band_gap_eV": 0.0, "band_gap_with_spin_orbit_eV": 0.0, "magnetic_order": "none"}, "notes_on_the_results": {"notes": ["The valence and conduction bands overlap, by at least 0.61 eV.", "When HSE06 is made self-consistent with spin–orbit coupling, any gap is still under 0.05 eV."]}, "run_times": {"this_property": ["HSE06 single point with band energies (16 atoms, 162 k-points, bands at 8 k-points): 5.1 min on 16 vCPUs (AMD EPYC).", "HSE06+SOC single point with band energies (16 atoms, 162 k-points, bands at 3 k-points): 56 min on 8 vCPUs (AMD EPYC).", "Together these used 8.8 vCPU-hours."]}}